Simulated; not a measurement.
{"formula": "Pd6BiSb", "space_group": "Pmma", "property": "Mössbauer parameters", "of": {"nucleus": "121Sb"}, "method": {"name": "r²SCAN", "program": "dft", "known_error": "In our tests its isomer shifts missed 16 measured ones by 0.5 mm/s on average, and its quadrupole couplings missed 83 measured ones of various elements, three of them Sb's, by 10% in the median."}, "notes": ["The parameters are for atoms at rest. Velocities are for the γ ray of 37.13 keV. The coupling is eQVzz, for the ground level's tabulated quadrupole moment Q of −543 mb (Stone, IAEA, INDC(NDS)-0833, 2021).", "The isomer shift is against InSb, from the density at the nucleus by a straight line that is fitted to the measured shifts of 16 sites. In our tests that line put InSb itself at +0.47 mm/s, and not at zero. How well it ranks similar crystals hasn't been tested.", "Spin–orbit coupling is left out, which can move the gradients at and beside Bi and Sb. In our tests it moved some heavy elements' by next to nothing, and Bi's in Bi₂Se₃ by over half."], "caution": "Some of these results are doubtful; see the notes after them.", "values": {"sites": {"Sb": {"isomer_shift_mm_per_s": 1.1, "quadrupole_coupling_mm_per_s": 0.33}}}, "structure": {"cell": {"a": 9.357, "b": 5.795, "c": 4.94}, "sites": [["Pd", "2a", 0, 0, 0], ["Pd", "2f", 0.25, 0.5, 0.36], ["Pd", "4h", 0, 0.2435, 0.5], ["Pd", "4k", 0.25, 0.2441, 0.8483], ["Bi", "2b", 0, 0.5, 0], ["Sb", "2e", 0.25, 0, 0.3614]], "relaxed_in": "r²SCAN", "starting_structure": "a calculated one, made by putting other elements into a structure from the Materials Project or the Crystallography Open Database and relaxing it with the learned potential PET-OMat"}, "ground_state": {"method": "r²SCAN", "program": "dft", "energy_above_hull_meV_per_atom": 27, "magnetic_order": "none"}, "notes_on_the_results": {"notes": ["At Sb, a coarser mesh of k-points changes the quadrupole coupling by 0.09 mm/s.", "So its gradient, in 10²¹ V/m², isn't given as a value: Vzz = −0.76 along a and η = 0.37.", "By Löwdin's projections, Sb's valence shell holds 1.58 s and 3.25 p electrons, of which the p orbital along the axis of Vzz holds 1.09 electrons, and the two across it 1.08 each on average. These counts move charge from anions to cations, so they compare only between sites with like neighbours, and to about 0.03 electron. In our tests an imbalance of under 0.2 electron followed the gradient poorly. In a few test crystals an s electron was worth about −19 mm/s of shift, and a p electron +1."]}, "run_times": {"this_property": ["r²SCAN single point with electric field gradients, 2 runs (16 atoms): 24 s (336 k-points) and 44 s (720 k-points) on 16 vCPUs (Intel Xeon).", "r²SCAN single point (16 atoms, 336 k-points): 27 s on 16 vCPUs (Intel Xeon).", "Together these used 25 vCPU-minutes."]}}